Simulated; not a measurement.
{"formula": "CuGaTeSe", "space_group": "I2_12_12_1", "property": "Bader charges", "method": {"name": "r²SCAN+rVV10, with Bader's analysis of the density", "program": "our DFT code", "known_error": "In our tests on over 100 crystals, our DFT code's and VASP's mean charges of an element differed by 0.01 e in the median, and by about 0.3 e at most, in perchlorates, where our DFT code's match a calculation with all the electrons."}, "notes": ["A Bader charge is not an oxidation state: in a salt it's usually smaller, and in an alloy it also counts how the atoms share the space.", "Our own script averages the atoms' charges, and gives any maximum of the density on a bond between two like atoms of a non-metal or metalloid to those atoms.", "The values leave out spin–orbit coupling.", "The remaining notes are on the crystal's structure and ground state.", "r²SCAN+rVV10 puts Cu's and Ag's filled d levels too high, so such a compound's gap is typically 0.6 to 1.1 eV too narrow, and can close.", "With spin–orbit coupling a gap in r²SCAN+rVV10 is usually too narrow, so it needn't be nearer the real one than the gap without."], "structure": {"cell": {"a": 5.789, "b": 5.816, "c": 11.484}, "sites": [["Cu", "4c", 0, 0.25, 0.1121], ["Ga", "4c", 0, 0.25, 0.6184], ["Te", "4a", 0.7656, 0, 0.25], ["Se", "4b", 0.25, 0.0001, 0]], "relaxed_in": "r²SCAN+rVV10", "starting_structure": "a calculated one from the Materials Project"}, "values": {"mean_charges_e": {"Cu": 0.31, "Ga": 0.86, "Te": -0.44, "Se": -0.73}, "mean_basin_volumes_Å3": {"Cu": 16.0, "Ga": 16.4, "Te": 35.1, "Se": 29.2}}, "ground_state": {"method": "r²SCAN+rVV10", "program": "our DFT code", "energy_above_hull_meV_per_atom": 24, "magnetic_order": "none"}, "run_times": {"this_property": ["Our DFT code, r²SCAN+rVV10 single point with Bader charges (8 atoms, 200 k-points): 32 s on 4 vCPUs (AMD EPYC)."]}}